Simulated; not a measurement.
{"material": "amorphous Si₅₉H₃₂N₉ at 2.355 g/cm³", "family": "covalent amorphous films", "design": {"base": "Si", "second": "H", "second_percent": 32, "third": "N", "third_percent": 9, "fourth": null, "fourth_percent": 0, "packing": 105}, "nominal_atomic_percent": {"H": 32.0, "N": 9.0, "Si": 59.0}, "method": "One cell of this glass, which learned potentials quenched from the melt and DFT then relaxed. One cell's values scatter about the glass's. Springs hindered gas molecules from forming while it was hot, and where there is Si they also hinder any O from bonding to C or H. The density is an input. So fast a quench leaves far more dangling bonds than a real film has, and the composition may really crystallise or unmix. VASP then calculated the cells in r²SCAN+rVV10 at one k-point, without spin. A cell counts as relaxed if no force is over 0.15 eV/Å. A learned potential proposes how the ions follow a strain or a field, and directions in which it slides are pinned. That can leave one cell's modulus a fifth too high. The moduli are Voigt's averages, an upper bound. Neighbours are counted within 0.4 Å of the sum of their covalent radii but not across four-membered rings, and their means are over the atoms other than hydrogen. The mean bond length averages each kind of bond's median, and leaves out bonds to hydrogen. The formation energy is from the elements' crystals and molecules, whose runs had their own cutoff and k-meshes, with no correction. The electrons' responses are plain r²SCAN's. The spectrum is of independent electrons on a finer mesh, with the empty bands raised by HSE06's shift. The index is at 633 nm, from ε∞ in a finite field, with that spectrum's dispersion. A defect's absorption can pull a cell's index below √ε∞.", "check_against_measurements": {"summary": "Against measurements on deposited films, at their measured densities, this method's mean error, and its root-mean-square error in a change, were: Young's modulus 15% high and 31% (9 cases, and 4 with no value); index 31% high and 76% (10 cases, and 7 with no value); dielectric constant κ 4% low and 23% (13 cases, and 1 with no value). Over amorphous materials of all sorts, they were 1% high and 2% for 50 bond lengths, and 1% high and 13% for 53 coordination numbers. The index did no better than predicting no change. No formation energy or thermal conductivity was compared.", "properties": {"Young's modulus": {"bar": "missed, with an error in a change of 31%, against a bar of 22% and 143% for predicting no change", "least_change_taken_as_resolved": "37%"}, "dielectric constant κ": {"bar": "missed, with an error in a change of 23%, against a bar of 15% and 40% for predicting no change", "least_change_taken_as_resolved": "27%"}, "mean bond length": {"bar": "missed, with an error in a change of 2.7% among films, against a bar of 2% and 22% for predicting no change", "least_change_taken_as_resolved": "4%"}, "mean coordination number": {"bar": "missed, with an error in a change of 13% (15% among films), against a bar of 10% and 69% for predicting no change", "least_change_taken_as_resolved": "17%"}}, "failed": {"refractive index": "an error in a change of 76%, against a bar of 3.5% and 18% for predicting no change"}}, "atoms_in_the_cell": {"H": 41, "N": 11, "Si": 76}, "density_g_per_cm3": 2.355, "youngs_modulus_gpa": 95.142, "mean_coordination": 3.943, "mean_bond_length_angstrom": 2.198, "formation_energy_ev_per_atom": 0.093, "pressure_gpa": 6.967, "bulk_modulus_gpa": 68.042, "shear_modulus_gpa": 37.548, "failures": [], "structure_from_the_learned_potential": {"cubic_cell_side_angstrom": 11.799, "positions_angstrom": {"H": [[7.171, 4.612, 9.351], [11.128, 5.469, 11.3], [8.752, 7.71, 3.864], [8.187, 2.142, 0.372], [1.035, 10.6, 0.705], [8.121, 0.325, 3.813], [3.696, 7.306, 9.044], [3.286, 9.348, 2.123], [2.894, 6.137, 10.802], [9.196, 5.239, 9.987], [11.072, 6.519, 3.623], [11.39, 1.118, 5.139], [9.177, 1.458, 5.257], [2.816, 5.598, 8.546], [3.435, 3.823, 11.721], [2.867, 2.549, 5.132], [7.931, 3.68, 7.632], [10.487, 3.317, 5.716], [7.868, 9.714, 6.485], [1.42, 7.057, 7.189], [8.66, 7.668, 10.749], [0.197, 7.204, 2.022], [9.687, 5.757, 7.747], [0.635, 5.995, 9.511], [5.077, 11.348, 9.227], [0.996, 1.346, 3.556], [6.576, 10.945, 7.473], [2.457, 3.034, 2.863], [9.238, 1.081, 3.265], [1.378, 9.089, 2.418], [10.873, 5.754, 1.903], [1.58, 4.412, 10.366], [1.29, 9.343, 7.704], [11.26, 4.422, 9.797], [10.862, 0.936, 3.232], [10.44, 7.377, 0.406], [0.475, 5.391, 6.628], [4.867, 4.726, 8.764], [10.814, 4.05, 7.556], [9.318, 3.325, 10.45], [2.777, 2.761, 9.173]], "N": [[5.259, 8.746, 3.463], [8.888, 3.688, 3.503], [1.131, 4.414, 1.079], [6.777, 7.468, 5.497], [10.347, 3.449, 1.026], [2.744, 4.964, 7.756], [6.563, 10.442, 4.63], [0.425, 5.314, 5.608], [11.734, 3.527, 3.479], [1.921, 5.58, 3.351], [10.071, 1.301, 2.687]], "Si": [[4.121, 8.728, 8.88], [3.819, 0.122, 4.107], [1.775, 2.254, 6.113], [3.825, 11.413, 6.337], [4.646, 4.746, 1.782], [4.606, 1.374, 0.396], [5.935, 8.922, 5.192], [11.601, 7.225, 9.601], [9.381, 6.384, 9.08], [7.087, 0.274, 4.886], [6.151, 8.836, 10.011], [10.263, 3.102, 2.687], [8.176, 9.043, 1.68], [0.061, 3.534, 5.219], [2.846, 7.233, 0.021], [3.557, 8.315, 3.163], [7.856, 5.353, 0.745], [9.977, 0.041, 1.296], [6.298, 7.827, 2.306], [1.971, 3.665, 11.573], [2.08, 11.593, 1.107], [4.106, 10.759, 0.339], [6.139, 6.378, 6.769], [0.951, 10.294, 4.758], [8.807, 4.869, 4.809], [2.025, 6.084, 4.993], [5.206, 3.481, 5.731], [4.865, 1.532, 7.05], [11.466, 3.431, 8.738], [7.564, 10.767, 10.054], [6.955, 0.569, 7.21], [7.412, 4.065, 2.612], [10.696, 6.221, 5.014], [4.455, 0.908, 9.165], [7.262, 7.321, 8.633], [11.399, 10.322, 10.171], [4.087, 9.134, 6.587], [2.345, 8.433, 5.112], [5.739, 5.649, 11.762], [3.832, 5.296, 6.385], [7.669, 1.204, 9.356], [2.795, 9.989, 10.333], [5.438, 10.548, 3.285], [8.882, 3.423, 0.084], [10.239, 0.17, 7.883], [1.993, 3.426, 8.1], [1.376, 1.453, 11.527], [5.859, 2.176, 10.447], [0.614, 11.529, 8.437], [5.169, 7.881, 0.176], [5.382, 1.789, 4.134], [3.0, 6.303, 2.158], [0.462, 8.119, 7.599], [1.723, 0.08, 3.297], [10.217, 9.804, 2.456], [8.96, 7.353, 0.371], [0.93, 8.613, 11.16], [5.635, 2.63, 2.042], [9.447, 10.083, 8.949], [7.272, 4.324, 6.459], [11.302, 4.877, 0.816], [10.484, 10.074, 4.725], [8.008, 10.967, 0.458], [9.938, 1.789, 9.456], [6.049, 11.589, 1.354], [10.17, 0.43, 5.647], [2.321, 0.405, 9.753], [5.713, 5.127, 3.801], [0.236, 8.615, 1.605], [8.544, 8.718, 7.345], [10.432, 8.217, 6.142], [5.804, 4.394, 9.857], [7.581, 6.764, 4.102], [11.054, 0.646, 11.172], [1.6, 11.732, 6.428], [1.417, 4.063, 2.723]]}}, "structure_relaxed_by_dft": {"cubic_cell_side_angstrom": 11.799, "positions_angstrom": {"H": [[5.845, 4.835, 8.64], [11.144, 5.506, 11.322], [8.695, 7.636, 3.611], [8.261, 2.116, 0.424], [0.936, 10.661, 0.706], [8.087, 0.384, 3.757], [3.73, 7.339, 9.088], [3.261, 9.412, 2.083], [3.017, 5.973, 10.887], [9.165, 5.151, 9.877], [11.104, 6.451, 3.614], [11.444, 1.049, 5.049], [9.226, 1.46, 5.161], [2.747, 5.622, 8.508], [3.462, 3.696, 0.205], [2.971, 2.489, 5.161], [7.918, 3.871, 7.838], [10.627, 3.241, 5.879], [7.975, 9.761, 6.42], [1.471, 7.129, 7.173], [8.563, 7.615, 10.767], [0.202, 7.16, 2.049], [9.655, 5.893, 7.676], [0.58, 5.924, 9.442], [5.139, 11.423, 9.519], [0.979, 1.339, 3.602], [6.664, 10.899, 7.475], [2.474, 2.991, 2.834], [9.266, 1.048, 3.236], [1.394, 9.051, 2.442], [10.854, 5.775, 1.93], [1.774, 4.424, 10.419], [1.157, 9.382, 7.687], [11.439, 4.204, 10.08], [10.893, 0.906, 3.167], [10.47, 7.405, 0.29], [0.534, 5.366, 6.646], [3.847, 4.386, 9.829], [10.856, 4.462, 7.793], [9.366, 3.346, 10.447], [2.69, 2.699, 9.161]], "N": [[5.235, 8.747, 3.435], [8.929, 3.666, 3.527], [1.138, 4.439, 1.103], [6.836, 7.512, 5.446], [10.4, 3.449, 1.042], [2.772, 4.94, 7.753], [6.577, 10.447, 4.591], [0.499, 5.294, 5.62], [11.76, 3.517, 3.507], [1.965, 5.562, 3.359], [10.088, 1.28, 2.644]], "Si": [[4.108, 8.768, 8.841], [3.823, 0.087, 4.084], [1.848, 2.199, 6.108], [3.839, 11.394, 6.321], [4.78, 4.938, 1.868], [4.8, 1.384, 0.39], [5.943, 8.928, 5.146], [11.594, 7.192, 9.603], [9.344, 6.376, 9.065], [7.066, 0.296, 4.838], [6.153, 8.924, 9.924], [10.297, 3.084, 2.701], [8.214, 9.002, 1.683], [0.14, 3.497, 5.243], [2.874, 7.156, 11.782], [3.523, 8.37, 3.111], [7.927, 5.304, 0.755], [9.984, 0.047, 1.213], [6.298, 7.829, 2.233], [2.026, 3.659, 11.646], [1.993, 11.632, 1.129], [4.014, 10.887, 0.275], [6.171, 6.381, 6.688], [0.948, 10.295, 4.798], [8.866, 4.833, 4.871], [2.102, 6.066, 4.996], [5.275, 3.405, 5.778], [4.913, 1.448, 7.113], [11.487, 3.539, 8.769], [7.583, 10.844, 9.975], [7.026, 0.522, 7.162], [7.428, 4.018, 2.639], [10.738, 6.149, 5.009], [4.519, 0.962, 9.256], [7.258, 7.37, 8.575], [11.315, 10.309, 10.268], [4.1, 9.122, 6.552], [2.362, 8.438, 5.093], [5.854, 5.73, 11.738], [3.895, 5.247, 6.406], [7.704, 1.305, 9.26], [2.736, 10.043, 10.258], [5.451, 10.547, 3.237], [8.952, 3.388, 0.076], [10.245, 0.186, 7.781], [1.986, 3.414, 8.07], [1.329, 1.485, 11.525], [5.988, 2.284, 10.436], [0.577, 11.52, 8.511], [5.199, 7.937, 0.097], [5.341, 1.784, 4.119], [3.016, 6.334, 2.155], [0.419, 8.096, 7.586], [1.708, 0.081, 3.326], [10.265, 9.798, 2.375], [8.993, 7.316, 0.367], [0.993, 8.6, 11.137], [5.526, 2.749, 2.079], [9.464, 10.137, 8.888], [7.326, 4.31, 6.531], [11.313, 4.907, 0.845], [10.481, 10.046, 4.658], [8.042, 10.882, 0.393], [9.968, 1.832, 9.296], [6.063, 11.456, 1.276], [10.197, 0.414, 5.561], [2.337, 0.5, 9.739], [5.834, 5.056, 3.927], [0.288, 8.559, 1.584], [8.586, 8.741, 7.294], [10.436, 8.174, 6.075], [5.303, 4.408, 9.958], [7.583, 6.68, 4.061], [11.016, 0.707, 11.075], [1.609, 11.684, 6.514], [1.447, 4.048, 2.734]]}}, "run_times": ["melt and quenches on learned NEPs in LAMMPS, and an anneal on PET-MAD-S 1.6, 6 runs (128 to 132 atoms): 3,412 to 3,638 s each on 4 vCPUs (Intel Xeon).", "r²SCAN+rVV10 relaxation in VASP, 6 runs (128 to 132 atoms): 912 to 2,831 s each on 16 vCPUs (AMD EPYC, Intel Xeon).", "r²SCAN response to a field in VASP, 4 runs (128 to 132 atoms): 1,464 to 3,493 s each on 16 vCPUs (AMD EPYC).", "r²SCAN+rVV10 force constants in VASP, 4 runs (128 to 132 atoms): 523 to 1,881 s each on 16 vCPUs (AMD EPYC, Intel Xeon).", "r²SCAN+rVV10 elastic constants in VASP, 6 runs (128 to 132 atoms): 985 to 2,118 s each on 16 vCPUs (AMD EPYC, Intel Xeon).", "HSE06 levels in VASP, 4 runs (128 to 132 atoms): 97 to 185 s each on 16 vCPUs (AMD EPYC, Intel Xeon).", "r²SCAN optical spectrum in VASP, 4 runs (128 to 132 atoms): 594 to 781 s each on 16 vCPUs (AMD EPYC, Intel Xeon)."]}